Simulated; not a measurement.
{"formula": "Ga2Se5", "space_group": "C2/m", "property": "Seebeck coefficient against doping and temperature", "of": {"carriers": "holes"}, "method": {"name": "Boltzmann equation at a constant relaxation time, on HSE06's bands with spin–orbit coupling, as our own script fitted them to its levels and r²SCAN's", "program": "The DFT code and BoltzTraP2 26.3.1"}, "notes": ["BoltzTraP2 interpolated the bands from 629 k-points that symmetry leaves distinct, and misses further points near the edges by about 4 meV.", "Each mass is that of one parabolic band with as many holes and the same conductivity or Seebeck coefficient.", "The values without an axis are for grains of all orientations side by side. In so low a symmetry the axes are the conductivity's principal ones, which are found anew at each doping and temperature.", "While one sign of carrier conducts, the coefficient depends on how the relaxation time changes with energy, and not on its length. The second set of values has scattering in proportion to the density of states, which in doped crystals missed measurements by more, nearly always falling short, and sometimes had the wrong sign.", "The highest power factor is sought among the dopings of 10¹⁷ to 10²¹ per cm³ that give the coefficient the carriers' own sign, and leave the Fermi level within 0.5 eV of the gap.", "Doping only moves the Fermi level in the static crystal's bands, which is crude at 10²¹ per cm³. Phonon drag and polarons are left out, and whether the crystal can be so doped or so heated isn't calculated.", "The remaining notes are on the crystal's structure and ground state.", "The gap in r²SCAN+rVV10 is typically 20 to 30% too narrow, by our tests."], "caution": "Some of these results are doubtful; see the notes after them.", "values": {"net_doping_per_cm3": [1e+18, 1e+19, 1e+20, 1e+21], "seebeck_coefficient_microvolt_per_K": {"300 K": [535, 339, 160, 53], "600 K": [641, 444, 253, 95], "900 K": [701, 503, 308, 132]}, "seebeck_coefficient_with_scattering_by_density_of_states_microvolt_per_K": {"300 K": [474, 278, 100, 13], "600 K": [566, 368, 177, 35], "900 K": [625, 427, 233, 67]}, "seebeck_coefficient_by_axis_microvolt_per_K": {"best conducting": {"300 K": [534, 337, 159, 51], "600 K": [638, 440, 249, 91], "900 K": [697, 499, 304, 128]}, "second": {"300 K": [533, 337, 158, 57], "600 K": [641, 443, 253, 101], "900 K": [703, 505, 310, 136]}, "third": {"300 K": [568, 371, 194, 66], "600 K": [681, 483, 290, 114], "900 K": [730, 532, 335, 147]}}, "conductivity_over_relaxation_time_1e18_per_ohm_m_s": {"300 K": [0.056, 0.56, 5.2, 37], "600 K": [0.045, 0.45, 4.3, 32], "900 K": [0.036, 0.36, 3.5, 28]}, "conductivity_over_relaxation_time_by_axis_1e18_per_ohm_m_s": {"best conducting": {"300 K": [0.13, 1.2, 12, 80], "600 K": [0.099, 0.99, 9.5, 69], "900 K": [0.078, 0.78, 7.5, 58]}, "second": {"300 K": [0.035, 0.35, 3.2, 22], "600 K": [0.028, 0.28, 2.6, 20], "900 K": [0.022, 0.22, 2.1, 17]}, "third": {"300 K": [0.0078, 0.079, 0.83, 9.5], "600 K": [0.0086, 0.086, 0.88, 8.5], "900 K": [0.0081, 0.081, 0.81, 7.4]}}, "undoped_seebeck_coefficient_microvolt_per_K": {"900 K": -443}, "undoped_seebeck_coefficient_with_scattering_by_density_of_states_microvolt_per_K": {"900 K": -900}, "undoped_seebeck_coefficient_by_axis_microvolt_per_K": {"best conducting": {"900 K": -426}, "second": {"900 K": -487}, "third": {"900 K": -463}}, "undoped_conductivity_over_relaxation_time_1e18_per_ohm_m_s": {"900 K": 0.00014}, "undoped_conductivity_over_relaxation_time_by_axis_1e18_per_ohm_m_s": {"best conducting": {"900 K": 0.00028}, "second": {"900 K": 9.1e-05}, "third": {"900 K": 3.3e-05}}, "undoped_carriers_of_each_sign_per_cm3": {"900 K": 1100000000000000.0}, "fermi_level_below_the_valence_band_top_eV": {"300 K": [-0.1, -0.04, 0.04, 0.19], "600 K": [-0.26, -0.14, -0.01, 0.17], "900 K": [-0.45, -0.27, -0.09, 0.14]}, "conductivity_mass_in_electron_masses": {"300 K": [0.5, 0.51, 0.54, 0.76], "600 K": [0.62, 0.63, 0.65, 0.87], "900 K": [0.78, 0.78, 0.81, 1.0]}, "seebeck_mass_in_electron_masses": {"300 K": [1.4, 1.4, 1.5, 1.8], "600 K": [1.6, 1.6, 1.6, 1.7], "900 K": [1.7, 1.7, 1.7, 1.7]}, "highest_power_factor_over_relaxation_time_1e10_W_per_m_K2_s": {"300 K": 14, "600 K": 36, "900 K": 51}, "doping_at_that_power_factor_per_cm3": {"300 K": 3e+20, "600 K": 4e+20, "900 K": 6e+20}, "seebeck_coefficient_at_that_power_factor_microvolt_per_K": {"300 K": 102, "600 K": 152, "900 K": 169}, "gap_of_these_bands_eV": 1.82}, "structure": {"cell": {"a": 12.459, "b": 3.781, "c": 9.109, "beta": 125.78}, "sites": [["Ga", "4i", 0.3789, 0, 0.6026], ["Se", "2a", 0, 0, 0], ["Se", "4i", 0.1797, 0, 0.6031], ["Se", "4i", 0.4145, 0, 0.115]], "relaxed_in": "r²SCAN+rVV10", "starting_structure": "a calculated one from the Open Quantum Materials Database"}, "ground_state": {"method": "r²SCAN+rVV10", "program": "dft", "energy_above_hull_meV_per_atom": 33, "magnetic_order": "none"}, "notes_on_the_results": {"notes": ["The bands are r²SCAN's, corrected by a fit to HSE06's own levels at 58 k-points. Near the edges the fit misses a point that is left out of it by about 10 meV, on average.", "The bands have a gap of 1.82 eV, against a gap of 1.40 eV in r²SCAN with spin–orbit coupling.", "Within 0.3 eV of their top, the valence bands have maxima at a point near k = (0.01, 0.19, 0) (2 valleys) and at the zone-boundary point k = (0, 0, 0.5) (one valley, 0.10 eV lower). Here k is in the reciprocal axes of the conventional cell. Valleys with a barrier of under 15 meV between them count as one.", "The undoped values hang on the gap, and the coefficient above all on the assumption that electrons and holes have the same relaxation time. At 900 K they hold only for a perfect crystal, since a real one's defects can outnumber so few carriers. At 900 K the coefficient can be tens of μV/K off, since the sums count no state over 18 kT from the Fermi level. At 300 and 600 K the gap is too wide for the sums to give them.", "The remaining notes are on the crystal's structure and ground state.", "An estimate puts this formula's other structure higher. It rests on a stored DFT result in the DFT code's r²SCAN+D4, shifted by a fit to the scale of the DFT code's r²SCAN+rVV10. Only the shift depends on a structure that a learned potential relaxed."], "on_the_method": {"known_error": "In our only tests with gaps over 1 eV in r²SCAN, on three oxides and TiCoSb, whose gaps reach 2.2 eV, it fell short of all 14 measured coefficients, typically by a third."}}, "run_times": {"this_property": ["r²SCAN single point, 2 runs (7 atoms): 4 s (60 k-points) and 11 s (225 k-points) on 4 vCPUs.", "r²SCAN single point with band energies, 3 runs (7 atoms, 60 k-points): from 5 s (bands at 30 k-points) to 13 s (bands at 35 k-points) on 4 vCPUs, summing to 31 s.", "r²SCAN+SOC single point with band energies, 10 runs (7 atoms, 60 k-points): from 8 s (bands at 12 k-points) to 27 s (bands at 130 k-points) on 16 vCPUs (AMD EPYC), summing to 2.9 min.", "Gaussian-process model of a hybrid's correction to the bands, 4 runs: 1 to 2 s each on 4 vCPUs (Intel Xeon), summing to 6 s.", "HSE06+SOC single point with band energies, 3 runs (7 atoms, 24 k-points, light settings): from 98 s to 1.8 min (both of those: bands at 14 k-points) on 16 vCPUs (AMD EPYC), summing to 5.2 min.", "BoltzTraP2, band interpolation and Boltzmann transport (7 atoms, 6 bands, 629 irreducible k-points): 29 s on 4 vCPUs (Intel Xeon).", "BoltzTraP2, band interpolation and search for valleys (7 atoms, 6 bands, 629 irreducible k-points): 25 s on 4 vCPUs (Intel Xeon).", "Together these used 2.3 vCPU-hours."]}}